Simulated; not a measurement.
{"formula": "Ba4SnGe", "space_group": "C2/c", "property": "relaxed structure and formation energy", "method": {"name": "r²SCAN", "program": "dft", "known_error": "On alloys and other crystals with few anions or none in our tests, it missed measured formation enthalpies by 0.05 eV per atom and volumes by 1.5% on average. Its competing phases and elements may have used any of our builds. Put on one zero, their energies agreed within 0.13 meV per atom in nine of ten, but about one magnetic run in fifty ended in another state."}, "notes": ["A learned potential took the relaxation's first steps, and DFT finished it. No distortion of lower symmetry was looked for, except any that an order of spins or orbitals brings, so the crystal may be unstable against one.", "The values with spin–orbit coupling rest on a further run, with no atom moved and the spins started along c. All the others leave it out.", "The hull is built from a list of measured and predicted phases of these elements, in the same method. Most of those were relaxed by a learned potential and then loosely by DFT, which in a few left the potential's cell as it was.", "The states at the Fermi level are averaged over about 0.1 eV.", "A label such as Ba1 counts that element's sites, in the structure's order.", "The formation energy is relative to bcc Ba, grey Sn and diamond Ge.", "Our list of phases has no other structure of this formula, so none was compared.", "r²SCAN puts grey tin, the reference for Sn, about 0.1 eV per atom too far below white tin, the metal (against the real difference in Mehl et al., arXiv:2010.07168). So a metal's formation energy can be about 0.1 eV too high for each Sn atom, as our fit to measured intermetallics also finds, with a wide scatter. That changes its energy above the hull only where elemental Sn is a competing phase."], "caution": "Some of these results are doubtful; see the notes after them.", "structure": {"cell": {"a": 10.637, "b": 15.458, "c": 7.624, "beta": 120.4}, "sites": [["Ba", "8f", 0.1187, 0.1709, 0.078], ["Ba", "8f", 0.2056, 0.4397, 0.2877], ["Sn", "4e", 0, 0.6352, 0.25], ["Ge", "4e", 0, 0.0011, 0.25]], "relaxed_in": "r²SCAN", "before_relaxation": {"source": "a calculated one from the Alexandria database", "space_group": "C2/c", "cell": {"a": 10.695, "b": 15.542, "c": 7.666, "beta": 120.61}, "sites": [["Ba", "8f", 0.1187, 0.171, 0.0779], ["Ba", "8f", 0.2057, 0.4401, 0.2855], ["Sn", "4e", 0, 0.6357, 0.25], ["Ge", "4e", 0, 0.0012, 0.25]]}}, "values": {"formation_energy_eV_per_atom": -0.622, "energy_above_hull_meV_per_atom": 82, "cohesive_energy_eV_per_atom": 3.17, "band_gap_eV": 0.0, "states_at_fermi_level_per_eV_per_atom": 0.35, "unenhanced_sommerfeld_coefficient_mJ_per_K2_per_mol_of_atoms": 0.84, "density_g_per_cm3": 4.55, "volume_Å3_per_atom": 45.05, "magnetic_order": "ferromagnetic", "kind_of_order_is_decided_in_this_method": false, "net_moment_μB_per_formula_unit": 0.64, "formation_energy_with_spin_orbit_eV_per_atom": -0.624, "band_gap_with_spin_orbit_eV": 0.0, "states_at_fermi_level_with_spin_orbit_per_eV_per_atom": 0.35, "dimensions_of_bonding": 3, "is_polar": false, "nearest_neighbours_Å": {"Ba–Ge": 3.42, "Ba–Sn": 3.62}, "neighbours": {"Ba1": "2 Ge at 3.42 and 3.45 Å, 2 Sn at 3.62 and 3.69 Å and 8 Ba at 3.92 to 4.55 Å", "Ba2": "2 Ge at 3.42 and 3.45 Å, 2 Sn at 3.66 and 3.72 Å and 7 Ba at 3.92 to 4.41 Å", "Sn": "8 Ba at 3.62 to 3.72 Å", "Ge": "8 Ba (4 at 3.42 and 4 at 3.45 Å)"}, "shortest_distances_of_other_pairs_Å": {"Ge–Ge": 3.81}, "lowest_mixture_of_other_formulas": [{"formula": "Ba2Ge", "space_group": "Pnma", "share_of_atoms": 0.5, "formation_energy_eV_per_atom": -0.64, "structure_is_from": "the Materials Project"}, {"formula": "Ba2Sn", "space_group": "Pnma", "share_of_atoms": 0.5, "formation_energy_eV_per_atom": -0.769, "structure_is_from": "the Materials Project"}], "energy_above_that_mixture_meV_per_atom": 82}, "notes_on_the_results": {"notes": ["The magnetic order is undecided, since a rougher run with opposed spins, which are slight within the atomic spheres, ended near or below parallel spins and wasn't followed up. DFT often gives a metal weak moments that the real one lacks, so this one's may not be real."]}, "run_times": {"relaxation_and_ground_state": ["The learned potential PET-MAD, first guess at the structure, which DFT may not use (12 atoms): 11 s on 4 vCPUs (AMD EPYC).", "r²SCAN single point, 2 runs (12 atoms): 17 s (60 k-points, light settings) and 34 s (3×3×3 k-mesh, spin-polarised) on 4 vCPUs (AMD EPYC).", "r²SCAN single point, 8 runs (12 atoms, 60 k-points, spin-polarised, light settings): 11 to 47 s each on 16 vCPUs (AMD EPYC), summing to 3.0 min.", "r²SCAN relaxation, 4 runs (12 atoms): from 21 s (80 k-points, 5 steps) to 54 s (160 k-points, spin-polarised, 4 steps) on 16 vCPUs (AMD EPYC), summing to 2.5 min.", "r²SCAN single point with band energies (12 atoms, 160 k-points, bands at 164 k-points, spin-polarised): 76 s on 16 vCPUs (AMD EPYC).", "r²SCAN single point with density of states (12 atoms, 36 k-points, 288-point k-mesh for the density of states, spin-polarised): 37 s on 16 vCPUs (AMD EPYC).", "r²SCAN+SOC single point with density of states (12 atoms, 36 k-points, 288-point k-mesh for the density of states): 2.1 min on 16 vCPUs (AMD EPYC).", "Together these used 2.6 vCPU-hours."]}}